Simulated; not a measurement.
{"formula": "MgTiIn2", "space_group": "P4/mmm", "property": "optical response and colour of a metal", "method": {"name": "r²SCAN", "program": "dft", "known_error": "In our tests on 21 metals, its reflectance near 633 nm missed the measured one by 4 percentage points in the median, but by 19 to 28 in copper, TiN and AuAl₂, and in an earlier test by 38 in VN."}, "notes": ["The spectrum is that of independent particles, without local fields or spin–orbit coupling. The free electrons' damping isn't calculated, but taken as 0.1 eV. The transitions between bands are smeared by 0.1 eV, and their lifetimes, which would smooth peaks and dips, are left out.", "A reflectance is a flat surface's at normal incidence, and the colour is that of its mirror reflection in daylight. They and ε are means over polarisations. The film is free-standing and has that mean ε, and the sunlight is AM1.5G. The sphere is far smaller than the wavelength, and a value for a range is a mean over photon energy. The dip is the lowest clear local minimum from 390 to 750 nm, and its place is only rough.", "These are the figures of the magnetic order that is given, and can change much with that order. The plasma energy and colour can be far off if the moments are false.", "The lowest plasmon is taken as the first energy at which ε₁ rises through zero with an ε₂ under 2, or under 5 if that zero is sharp. The strongest peak of energy loss can lie far higher. Over 8 eV ε₁ often grazes zero, so the plasmon can be many eV wide, and another zero could have counted. Its energy hasn't been tested against measurement.", "The remaining notes are on the crystal's structure and ground state.", "r²SCAN can give a metal moments that are too large, or that the real one lacks, and can choose the wrong order."], "values": {"unscreened_plasma_energy_of_free_electrons_eV": 3.0, "least_unscreened_plasma_energy_over_polarisations_eV": 2.45, "polarisation_of_plasmon_and_onset": "along c", "lowest_plasmon_eV": 12.92, "interband_onset_eV": null, "reflectance_percent": {"450 nm": 54, "550 nm": 55, "633 nm": 51, "650 nm": 52}, "permittivity_at_633_nm": {"ε1": 7.2, "ε2": 23}, "dip_in_reflectance": {"wavelength_nm": 620, "reflectance_percent": 51}, "interband_ε2": {"0.5 eV": 15, "0.75 eV": 26, "1 eV": 32, "1.25 eV": 31, "1.5 eV": 31, "2 eV": 22, "3 eV": 21, "5 eV": 9.2}, "colour_CIELAB": {"L*": 79, "a*": -3, "b*": 0, "C*": 3}, "sunlight_absorbed_by_an_opaque_piece_percent": 44, "daylight_through_a_10_nm_film_percent": 17, "width_of_hyperbolic_range_eV": 0.07, "absorption_of_a_small_sphere_in_water_um2_per_um3": {"400 to 700 nm": 10, "700 to 1350 nm": 3.8}, "mean_interband_ε2_from_800_to_2500_nm": 28}, "structure": {"cell": {"a": 4.393, "c": 4.206}, "sites": [["Mg", "1a", 0, 0, 0], ["Ti", "1c", 0.5, 0.5, 0], ["In", "2e", 0, 0.5, 0.5]], "relaxed_in": "r²SCAN", "starting_structure": "a calculated one from the Alexandria database"}, "ground_state": {"method": "r²SCAN", "program": "dft", "energy_above_hull_meV_per_atom": 0, "magnetic_order": "antiferromagnetic"}, "notes_on_the_results": {"notes": ["The free electrons' plasma energy is 3.00 eV (2.4 across c and 3.9 along c). The plasmon is given for light polarised along c, where the crystal conducts best. That polarisation's ε₁ first rises through zero at 0.75 eV, but with an ε₂ of 20 that is too damped to count as a plasmon. The lowest zero that is sharp, or has little loss, is the plasmon at 12.92 eV.", "Up to 8 eV, the mean ε₂ of the transitions between bands has local peaks of 38 at 1.1 eV and 27 at 2.3 eV. For light polarised along c, the ε₂ of the transitions between bands is already over 1 at 0.3 eV, the lowest energy that is looked at, so no onset is given. A clear window, in which it stays under 1 just above the plasmon, is looked for only where the plasmon lies under 5 eV.", "At 633 nm, depending on the polarisation, it reflects 54% across c and 46% along c, a contrast of 8 points.", "The absorption of a small sphere of it in water has no strong, clear peak between 0.5 and 5 eV, but rises to 50 μm² per μm³ by 5 eV. The sphere's plasmon needs ε₁ near −3.5 and a small ε₂.", "From 0.44 eV to 0.51 eV the crystal is hyperbolic: ε₁ is negative for one polarisation and positive for another, and in both larger in size than ε₂. The loss matters least at 0.49 eV, where ε is 28 + 21i across c and −29 + 23i along c. Its lower end is set by the positive ε₁, and just beyond it ε is 20 + 21i across c. Its upper end is set by the negative ε₁, and just beyond it ε is −22 + 22i along c."]}, "run_times": {"this_property": ["r²SCAN single point with independent-particle optics (8 atoms, 512 k-points, 57 empty bands, spin-polarised): 20 min on 4 vCPUs (AMD EPYC)."]}}